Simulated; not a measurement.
{"formula": "C11H9F2N5OS", "space_group": "P-1", "property": "orbital make-up of the electronic states", "method": {"name": "r²SCAN+rVV10, with Löwdin's projections of the states", "program": "our DFT code", "known_error": "In our tests on 61 crystals, our DFT code and VASP agreed within 0.05 eV on a centre and 1 point on a share nine times in ten, but another choice of orbitals often changes a share by 10 to 60% of itself, and typically moves a centre by 0.1 eV, or by 0.3 for an early metal's d and 0.7 for a metal's p."}, "notes": ["Our DFT code projects the states on free atoms' orbitals, made orthogonal by Löwdin's method, and our own script averages over energy, so counts and shares are approximate.", "A shell's centre is the mean energy of the middle 80% of its filled states, over all its element's atoms, and its marks are the means around their 10% and 90% points. Its count includes its share of the bonds, so a formally empty shell has one too.", "Energies are from the valence-band top, and states are counted down to −12 eV. A shell may have gaps between its marks, so its centre is a mean and needn't be a level. Weight in a distant band can pull a mark far out, and the centre too.", "The shares of the highest filled and the lowest empty state are means over any states that are degenerate with them. Those within 0.3 eV can differ, since a flatter band nearby can outweigh that state.", "The rest of the states lies in shells that aren't named, such as most elements' outer s, or in no orbital, as between the atoms."], "caution": "Some of these results are doubtful; see the notes after them.", "structure": {"cell": {"a": 7.837, "b": 8.25, "c": 9.718, "alpha": 103.53, "beta": 98.15, "gamma": 100}, "sites": [["C", "2i", 0.0129, 0.0859, 0.2527], ["C", "2i", 0.0614, 0.0856, 0.7427], ["C", "2i", 0.0777, 0.75, 0.9208], ["C", "2i", 0.1933, 0.642, 0.4966], ["C", "2i", 0.2086, 0.1504, 0.861], ["C", "2i", 0.239, 0.818, 0.5158], ["C", "2i", 0.2945, 0.5637, 0.5786], ["C", "2i", 0.3269, 0.3205, 0.8995], ["C", "2i", 0.3852, 0.9125, 0.6209], ["C", "2i", 0.4391, 0.6643, 0.6803], ["C", "2i", 0.486, 0.8401, 0.7072], ["H", "2i", 0.0839, 0.4839, 0.1154], ["H", "2i", 0.0802, 0.5683, 0.4153], ["H", "2i", 0.1443, 0.3595, 0.2311], ["H", "2i", 0.2027, 0.0284, 0.4378], ["H", "2i", 0.2528, 0.4216, 0.9211], ["H", "2i", 0.2631, 0.4267, 0.5625], ["H", "2i", 0.3919, 0.3368, 0.8101], ["H", "2i", 0.4271, 0.3353, 0.9937], ["H", "2i", 0.4047, 0.0827, 0.2087], ["O", "2i", 0.1401, 0.1905, 0.3357], ["N", "2i", 0.003, 0.8272, 0.3417], ["N", "2i", 0.0566, 0.3774, 0.1516], ["N", "2i", 0.0928, 0.893, 0.8669], ["N", "2i", 0.1489, 0.904, 0.4329], ["N", "2i", 0.2258, 0.0391, 0.9349], ["S", "2i", 0.2203, 0.7442, 0.0638], ["F", "2i", 0.4294, 0.0818, 0.6345], ["F", "2i", 0.4583, 0.4129, 0.2447]], "relaxed_in": "r²SCAN+rVV10", "starting_structure": "a measured one from the Crystallography Open Database"}, "values": {"filled_shells": {"C 2p": {"electrons_per_atom": 2.5, "centre_eV": -5.54, "lower_mark_eV": -9.8, "upper_mark_eV": -1.3}, "H 1s": {"electrons_per_atom": 0.6, "centre_eV": -6.27, "lower_mark_eV": -10.3, "upper_mark_eV": -3.6}, "O 2p": {"electrons_per_atom": 4.6, "centre_eV": -4.18, "lower_mark_eV": -7.6, "upper_mark_eV": -1.0}, "N 2p": {"electrons_per_atom": 3.4, "centre_eV": -5.59, "lower_mark_eV": -10.4, "upper_mark_eV": -0.9}, "S 3p": {"electrons_per_atom": 4.4, "centre_eV": -1.15, "lower_mark_eV": -4.6, "upper_mark_eV": 0.0}, "F 2p": {"electrons_per_atom": 5.2, "centre_eV": -6.44, "lower_mark_eV": -9.8, "upper_mark_eV": -3.7}}, "shares_within_0.3_eV_of_the_valence_band_top_percent": {"S 3p": 51, "C 2p": 22, "N 2p": 17, "O 2p": 4, "F 2p": 2, "H 1s": 1, "the rest": 3}, "shares_within_0.3_eV_of_the_conduction_band_bottom_percent": {"N 2p": 50, "C 2p": 34, "O 2p": 10, "S 3p": 2, "F 2p": 1, "H 1s": 1, "the rest": 3}, "shares_of_the_highest_filled_state_percent": {"S 3p": 59, "N 2p": 18, "C 2p": 16, "O 2p": 3, "F 2p": 1, "H 1s": 1, "the rest": 2}, "shares_of_the_lowest_empty_state_percent": {"N 2p": 47, "C 2p": 37, "O 2p": 9, "S 3p": 2, "F 2p": 1, "H 1s": 1, "the rest": 3}}, "ground_state": {"method": "r²SCAN+rVV10", "program": "our DFT code", "energy_above_hull_meV_per_atom": 320, "magnetic_order": "none"}, "notes_on_the_results": {"notes": ["What a shell has below the lowest energy that is counted, as in the 2s bands of N, O and F, is left out, so its count can be short. That limit may run through a band here, so the marks and centres of H 1s and N 2p may depend on it.", "The remaining notes are on the crystal's structure and ground state.", "In our tests on crystals of molecules, so narrow a gap in r²SCAN+rVV10 was typically 25 to 40% narrower than HSE06's, which may itself be too narrow."]}, "run_times": {"this_property": ["Our DFT code, r²SCAN+rVV10 single point with density of states (58 atoms, 48 k-points, 336-point k-mesh for the density of states): 4.2 min on 16 vCPUs (Intel Xeon)."]}}